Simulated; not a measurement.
{"formula": "NaPb2IO6", "space_group": "P2_1/c", "property": "orbital make-up of the electronic states", "method": {"name": "r²SCAN, with Löwdin's projections of the states", "program": "our DFT code", "known_error": "In our tests on 61 crystals, our DFT code and VASP agreed within 0.05 eV on a centre and 1 point on a share nine times in ten, but another choice of orbitals often changes a share by 10 to 60% of itself, and typically moves a centre by 0.1 eV, or by 0.3 for an early metal's d and 0.7 for a metal's p."}, "notes": ["Our DFT code projects the states on free atoms' orbitals, made orthogonal by Löwdin's method, and our own script averages over energy, so counts and shares are approximate.", "A shell's centre is the mean energy of the middle 80% of its filled states, over all its element's atoms, and its marks are the means around their 10% and 90% points. Its count includes its share of the bonds, so a formally empty shell has one too.", "What a shell has below the lowest energy that is counted, as in the 2s bands of N, O and F, is left out, so its count can be short.", "Energies are from the valence-band top, and states are counted down to −12 eV, or −17 for Pb 6s. A shell may have gaps between its marks, so its centre is a mean and needn't be a level. Weight in a distant band can pull a mark far out, and the centre too.", "The shares of the highest filled and the lowest empty state are means over any states that are degenerate with them. Those within 0.3 eV can differ, since a flatter band nearby can outweigh that state.", "The rest of the states lies in shells that aren't named, such as most elements' outer s, or in no orbital, as between the atoms. At the lowest empty state it is so large that the named shells are a poor description. Most metals' empty p shells aren't projected on, so their neighbours' counts and shares take in part of that weight.", "These states are calculated without spin–orbit coupling, which would split I 5p and Pb 6p.", "The remaining notes are on the crystal's structure and ground state.", "The gap in r²SCAN is typically 20 to 30% too narrow, by our tests.", "With spin–orbit coupling a gap in r²SCAN is usually too narrow, so it needn't be nearer the real one than the gap without."], "structure": {"cell": {"a": 6.023, "b": 5.687, "c": 10.15, "beta": 125.73}, "sites": [["Na", "2a", 0, 0, 0], ["Pb", "4e", 0.2652, 0.0142, 0.7589], ["I", "2d", 0.5, 0, 0.5], ["O", "4e", 0.2077, 0.0363, 0.2796], ["O", "4e", 0.3233, 0.2057, 0.5577], ["O", "4e", 0.3306, 0.7373, 0.5204]], "relaxed_in": "r²SCAN", "starting_structure": "a calculated one from the Materials Project"}, "values": {"filled_shells": {"Pb 6s": {"electrons_per_atom": 1.9, "centre_eV": -5.41, "lower_mark_eV": -7.1, "upper_mark_eV": -0.4}, "Pb 6p": {"electrons_per_atom": 0.9, "centre_eV": -2.97, "lower_mark_eV": -5.6, "upper_mark_eV": -1.3}, "I 5p": {"electrons_per_atom": 1.4, "centre_eV": -6.02, "lower_mark_eV": -6.6, "upper_mark_eV": -5.7}, "O 2p": {"electrons_per_atom": 5.0, "centre_eV": -2.39, "lower_mark_eV": -6.2, "upper_mark_eV": -0.5}}, "shares_within_0.3_eV_of_the_valence_band_top_percent": {"O 2p": 80, "Pb 6s": 16, "Pb 6p": 1, "the rest": 2}, "shares_within_0.3_eV_of_the_conduction_band_bottom_percent": {"O 2p": 51, "Pb 6p": 11, "Pb 6s": 2, "the rest": 36}, "shares_of_the_highest_filled_state_percent": {"O 2p": 78, "Pb 6s": 18, "Pb 6p": 1, "the rest": 2}, "shares_of_the_lowest_empty_state_percent": {"O 2p": 55, "Pb 6s": 3, "Pb 6p": 2, "the rest": 40}}, "ground_state": {"method": "r²SCAN", "program": "our DFT code", "energy_above_hull_meV_per_atom": 0, "magnetic_order": "none"}, "run_times": {"this_property": ["Our DFT code, r²SCAN single point with density of states (20 atoms, 60 k-points, 630-point k-mesh for the density of states): 36 s on 16 vCPUs (AMD EPYC)."]}}